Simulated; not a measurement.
{"formula": "Cs2RbSeF", "space_group": "P4/mmm", "property": "band gap", "method": {"name": "HSE06, without phonons or spin–orbit coupling, but for the values that name the coupling", "program": "dft", "known_error": "In our tests on 150 semiconductors to which it gave 1 to 4 eV, HSE06 missed the measured gap by 0.3 eV on average, and was up to about 1 eV too narrow in ionic ones."}, "notes": ["In our tests on 16 gaps under 4 eV, HSE06 with the coupling was 0.2 eV narrower than measured on average, and it can be 1 eV narrower in an ionic crystal."], "structure": {"cell": {"a": 5.62, "c": 5.409}, "sites": [["Cs", "2e", 0, 0.5, 0.5], ["Rb", "1a", 0, 0, 0], ["Se", "1c", 0.5, 0.5, 0], ["F", "1b", 0, 0, 0.5]], "relaxed_in": "r²SCAN+rVV10", "starting_structure": "a calculated one from the Alexandria database"}, "values": {"band_gap_eV": 2.76, "gap_type": "direct", "valence_top_at": "Γ", "conduction_bottom_at": "Γ", "least_direct_gap_eV": 2.76, "band_gap_with_spin_orbit_eV": 2.69}, "ground_state": {"method": "r²SCAN+rVV10", "program": "dft", "energy_above_hull_meV_per_atom": 27, "band_gap_eV": 2.35, "magnetic_order": "none"}, "notes_on_the_results": {"notes": ["The gap with spin–orbit coupling is HSE06's, less the 0.07 eV that the coupling takes from the gap in r²SCAN on this structure."]}, "run_times": {"this_property": ["HSE06 single point with band energies (5 atoms, 54 k-points, bands at 2 k-points): 10 s on 16 vCPUs (Intel Xeon).", "r²SCAN single point, 2 runs (5 atoms): 6 s (48 k-points) and 9 s (250 k-points) on 4 vCPUs (Intel Xeon).", "r²SCAN single point with band energies, 2 runs (5 atoms, 48 k-points): 8 s (bands at 3 k-points) and 10 s (bands at 42 k-points) on 4 vCPUs (Intel Xeon).", "r²SCAN+SOC single point with band energies (5 atoms, 48 k-points, with a search for the band edges over many further k-points): 5 s on 16 vCPUs (Intel Xeon).", "Together these used 6.2 vCPU-minutes.", "Of these, the runs added for a study of the band edges with spin–orbit coupling (methods run: r²SCAN, r²SCAN+SOC) used 3.5 vCPU-minutes.", "A calculation may also rest on runs that weren't added for it."]}}